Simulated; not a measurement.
{"formula": "Hf6CoGe2", "space_group": "P-62m", "property": "electric field gradients and quadrupole couplings", "method": {"name": "r²SCAN", "program": "dft", "known_error": "In our tests on 74 crystals, 83 quadrupole couplings of various elements lay typically 10% from the measured ones, and within 25% four times in five, though small ones can be far off."}, "notes": ["The gradients are for atoms at rest. Vzz is the tensor's principal value of largest size. A coupling is the size of eQVzz/h, for the isotope's tabulated quadrupole moment Q (Stone, IAEA, INDC(NDS)-0833, 2021). A site's number counts its element's sites in the structure's order.", "Spin–orbit coupling is left out, which can move the gradients at and beside Hf. In our tests it moved some heavy elements' by next to nothing, and Bi's in Bi₂Se₃ by over half.", "The remaining notes are on the crystal's structure and ground state.", "r²SCAN puts the magnetic metals Cr, Fe and Co too low in energy beside many of their compounds, so one that has been made can seem unstable, most of all where that element is among its competing phases."], "caution": "Some of these results are doubtful; see the notes after them.", "structure": {"cell": {"a": 7.527, "c": 3.453}, "sites": [["Hf", "3f", 0.4059, 0, 0], ["Hf", "3g", 0.7525, 0, 0.5], ["Co", "1a", 0, 0, 0], ["Ge", "2d", "1/3", "2/3", 0.5]], "relaxed_in": "r²SCAN", "starting_structure": "a calculated one from the Alexandria database"}, "values": {"sites": {"Hf1": {"Vzz_1e21_V_per_m2": 12.7, "asymmetry": 0.01, "isotope": "177Hf", "quadrupole_coupling_size_MHz": 1035, "highest_NQR_line_MHz": 222}, "Hf2": {"Vzz_1e21_V_per_m2": -9.4, "asymmetry": 0.21, "isotope": "177Hf", "quadrupole_coupling_size_MHz": 766, "highest_NQR_line_MHz": 163}, "Co": {"Vzz_1e21_V_per_m2": 9.77, "asymmetry": 0.0, "Vzz_axis": "along c", "isotope": "59Co", "quadrupole_coupling_size_MHz": 99.2, "highest_NQR_line_MHz": 21.3}, "Ge": {"Vzz_1e21_V_per_m2": 5.65, "asymmetry": 0.0, "isotope": "73Ge", "quadrupole_coupling_size_MHz": 26.8, "highest_NQR_line_MHz": 4.46}}}, "ground_state": {"method": "r²SCAN", "program": "dft", "energy_above_hull_meV_per_atom": 51, "magnetic_order": "none"}, "notes_on_the_results": {"notes": ["By Löwdin's projections, Co's d orbitals hold 7.88 electrons, and dxy + dx²−y² − (dxz + dyz)/2 − dz² is +0.08, with z along the axis of Vzz. These counts move charge from anions to cations, so they compare only between sites with like neighbours, and to about 0.03 electron. A positive imbalance makes Vzz more positive, but uneven p orbitals, which aren't counted, often outweigh it.", "At Hf1, Hf2 and Ge, a coarser mesh of k-points may change the gradient by up to a quarter, or by 0.04 × 10²¹ V/m² where it is small."]}, "run_times": {"this_property": ["r²SCAN single point with electric field gradients (9 atoms, 2,904 k-points): 49 s on 16 vCPUs (Intel Xeon).", "r²SCAN single point with electric field gradients (9 atoms, 1,458 k-points): 2.1 min on 4 vCPUs (Intel Xeon).", "r²SCAN single point (9 atoms, 686 k-points): 40 s on 4 vCPUs (AMD EPYC).", "Together these used 24 vCPU-minutes."]}}